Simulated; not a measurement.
{"formula": "MgTiO3", "space_group": "I4/mcm", "property": "relaxed structure and formation energy", "method": {"name": "r²SCAN", "program": "dft", "known_error": "On oxides and halides in our tests, it missed measured formation enthalpies by 0.07 eV per atom and volumes by 1% on average. Its competing phases and elements may have used one too. Put on one zero, their energies agreed within 0.13 meV per atom in nine of ten, but about one magnetic run in fifty ended in another state."}, "notes": ["A learned potential took the relaxation's first steps, and DFT finished it. No distortion of lower symmetry was looked for, except any that an order of spins or orbitals brings, so the crystal may be unstable against one.", "The hull is built from a list of measured and predicted phases of these elements, in the same method. Most of those were relaxed by a learned potential and then loosely by DFT, which in a few left the potential's cell as it was.", "In our tests the cohesive energies of 22 transition metals missed by 0.4 eV per atom on average, and a compound carries its elements' errors in proportion.", "A label such as O1 counts that element's sites, in the structure's order.", "The formation energy is relative to hcp Mg, ω-Ti (lower in r²SCAN than its usual form) and O₂ molecules.", "The gap in r²SCAN is typically 20 to 30% too narrow, by our tests."], "values": {"formation_energy_eV_per_atom": -2.97, "energy_above_hull_meV_per_atom": 271, "cohesive_energy_eV_per_atom": 5.95, "band_gap_eV": 2.61, "gap_is_direct": false, "least_direct_gap_eV": 2.72, "density_g_per_cm3": 3.84, "volume_Å3_per_atom": 10.38, "magnetic_order": "none", "dimensions_of_bonding": 3, "is_polar": false, "nearest_neighbours_Å": {"Ti–O": 1.87, "Mg–O": 2.25}, "neighbours": {"Mg": "8 O (4 at 2.25 and 4 at 2.63 Å) [4 more O at 3.10 Å]", "Ti": "6 O (2 at 1.87 and 4 at 1.96 Å) [TiO₆ octahedron]", "O1": "2 Ti at 1.87 Å (180° apart) and 4 Mg at 2.63 Å", "O2": "2 Ti at 1.96 Å (144° apart) and 2 Mg at 2.25 Å"}, "shortest_distances_of_other_pairs_Å": {"Mg–Ti": 3.23, "Mg–Mg": 3.72, "Ti–Ti": 3.72}, "lowest_mixture_of_other_formulas": [{"formula": "MgTi2O5", "space_group": "Cmcm", "share_of_atoms": 0.533, "formation_energy_eV_per_atom": -3.275, "structure_is_from": "the Materials Project"}, {"formula": "Mg2TiO4", "space_group": "P4_122", "share_of_atoms": 0.467, "formation_energy_eV_per_atom": -3.159, "structure_is_from": "the Materials Project"}], "energy_above_that_mixture_meV_per_atom": 251}, "measured": ["Measured on MgTiO3 (geikielite, R-3): band gap 3.7 eV.", "Measured on MgTiO3 (R-3): density 3.85 g/cm³.", "Measured on MgTiO3 (rhombohedral, R-3): density 3.84 g/cm³.", "Measured on MgTiO3 (R-3): formation enthalpy -1573.6 kJ/mol.", "Measured on MgTiO3 (R-3): formation enthalpy -1570 kJ/mol (298 K, Kubaschewski's thermochemical tables).", "Measured on MgTiO3 (R-3): formation enthalpy -1576.2 kJ/mol.", "Measured on MgTiO3 (R-3): volume 10.26 Å³/atom (diffraction).", "Measured on MgTiO3 (R-3): volume 10.25 Å³/atom (diffraction)."], "structure": {"cell": {"a": 5.263, "c": 7.495}, "sites": [["Mg", "4b", 0, 0.5, 0.25], ["Ti", "4c", 0, 0, 0], ["O", "4a", 0, 0, 0.25], ["O", "8h", 0.1677, 0.6677, 0]], "relaxed_in": "r²SCAN", "before_relaxation": {"source": "a guess, made by putting other elements into another crystal's structure, and relaxing or resizing it with learned potentials", "space_group": "I4/mcm", "cell": {"a": 5.261, "c": 7.504}, "sites": [["Mg", "4b", 0, 0.5, 0.25], ["Ti", "4c", 0, 0, 0], ["O", "4a", 0, 0, 0.25], ["O", "8h", 0.1677, 0.6677, 0]]}}, "notes_on_the_results": {"notes": ["Through its 8 O, Mg shares edges with 6 Mg and 8 Ti, and corners with 4 Mg. Through its 6 O, Ti shares edges with 8 Mg, and corners with 6 Ti (Ti–O–Ti 144 to 180°).", "The crystal lies 271 meV per atom above another structure of this formula, a measured one (COD 9003758) in space group R-3. That structure has a formation energy of −3.241 eV per atom and 10.2 Å³ per atom, and is listed with 10 atoms in its primitive cell. On its own mesh of k-points, that structure's gap is 4.1 eV in r²SCAN.", "The relaxed crystal is itself among the listed phases, one built by analogy.", "No moments survive from a start with parallel spins.", "The band gap is indirect, from Γ to the zone-boundary point k = (0.5, 0.5, 0). The least direct gap lies at Γ. Here k is in the reciprocal axes of the conventional cell."]}, "run_times": {"relaxation_and_ground_state": ["The learned potential PET-MAD, first guess at the structure, which DFT may not use (10 atoms): 8 s on 4 vCPUs (AMD EPYC).", "r²SCAN single point, 2 runs (10 atoms): 9 s (5×5×5 k-mesh, spin-polarised) and 9 s (7×7×7 k-mesh) on 4 vCPUs (AMD EPYC).", "r²SCAN relaxation (10 atoms, 5×5×5 k-mesh, 5 steps): 10 s on 4 vCPUs (AMD EPYC).", "r²SCAN single point with band energies, 4 runs (10 atoms, 5×5×5 k-mesh): from 5 s (bands at 12 k-points) to 8 s (bands at 60 k-points) on 4 vCPUs (AMD EPYC), summing to 25 s.", "Together these used 4.1 vCPU-minutes."]}}